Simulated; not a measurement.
{"material": "amorphous SiO₂/largely crystalline HfO₂ with an oxide layer of 75% Ti and 25% Dy", "family": "dipole layers between amorphous silica and largely crystalline hafnia", "design": {"dopant": "Dy", "codopant": "Ti", "share": 75}, "added_cations_1e14_per_cm2": {"Dy": 1.81, "Ti": 5.44}, "method": "Learned potentials made this structure. NEP89 quenched the two films, and PET-MAD relaxed them, and then, with every mass set to 25 u, melted the middle of the stack at 5000 K, held it at 3200 K for 4.5 ps, cooled it to 1400 K in 9 ps and then to 100 K, and relaxed it. r²SCAN in our DFT code at 500 eV (PAW, Γ point, dipole correction) then relaxed it for up to 12 steps, towards 0.12 eV/Å. Atoms tagged 0 stayed where the potentials put them, and those tagged 2 moved as one body. The undoped stacks' and crystalline oxides' values were calculated beforehand in our DFT code, with the same PAW files. A threshold shift is the vacuum step of a blank, which is the same stack with a layer of HfO₂, less this stack's. The learned potential is poor for open 4f shells, so it melted Y in place of Dy, and only the DFT relaxation tells the two apart. There Dy is trivalent, with its 4f electrons held in the core, so their levels are left out of the gap.", "check_against_measurements": "This method missed its check: for six elements, differences between mean shifts were 0.32 V off, where 0.25 was allowed and predicting no change gives 0.44. That supports a large change's direction, and not its size. The other quantities are unchecked. Measured with Dy alone, in other stacks: about −0.25 V from a 1 nm cap, of which an unknown share reached the interface (Van Elshocht et al., Journal of Vacuum Science and Technology B 27, 209, 2009). Measured with Ti alone, in other stacks: about +0.25 V for 1 nm of its oxide (Maeng et al., Applied Physics Letters 96, 082905, 2010).", "limits": "There is no silicon channel, gate metal or fixed charge, and the layer was put at the interface by hand. The potentials have no explicit long-range electrostatics. PET-MAD's energies favour large dipoles more than r²SCAN's do, so it probably exaggerates differences between layers. The slab's free faces can set its gap. The melt's height is fixed by an assumed volume for each oxide, which the added thickness mostly repeats.", "note": "This is one small glass. Its step scatters from glass to glass by 0.6 to 1.2 V, depending on the layer, so only the mean of many is a prediction. A state's shares are as our DFT code divides it among the atoms, and another division would give other shares.", "caution": "Some of these results are doubtful; see the notes after them.", "zero_of_the_shifts": "The blank only adds HfO₂ to HfO₂, which should shift nothing, yet its vacuum step lies 0.26 ± 0.05 V from that of the stack with no layer, for an unknown cause. So the zero of these shifts is unsure by about that much, and those from the blank were mostly more negative than the measured ones. This layer's mean shift is negative from the blank and positive from the stack with no layer, so the calculation doesn't show which way it moves a threshold.", "threshold_shift_of_all_cells_V": {"mean": -0.011, "standard_error": 0.064, "cells": 127, "mean_from_the_stack_with_no_layer": 0.257}, "r2SCAN": {"vacuum_step_hafnia_less_silica_eV": -1.483, "slab_gap_eV": 3.368, "highest_filled_state_shares": {"O": 0.93, "Si": 0.0, "Hf": 0.05, "Ti": 0.02, "Dy": 0.0}, "lowest_empty_state_shares": {"O": 0.19, "Si": 0.0, "Hf": 0.05, "Ti": 0.76, "Dy": 0.0}, "threshold_shift_V": 0.069, "largest_force_left_eV_per_angstrom": 0.119, "dopants": {"Dy": {"effective_coordination_number": 5.74, "oxygen_bond_angstrom": 2.285, "share_of_its_oxygens_on_Si": 0.08, "share_of_its_oxygens_on_Hf": 0.75}, "Ti": {"effective_coordination_number": 4.13, "oxygen_bond_angstrom": 1.855, "share_of_its_oxygens_on_Si": 0.27, "share_of_its_oxygens_on_Hf": 0.62}}, "Si_O_Si_bridges": 44, "oxygens_on_one_Si": 8, "O_O_bonds": 0}, "structure_from_the_learned_potentials": {"cell_angstrom": [10.5, 10.5, 29.0], "elements": "O O O O O Si Si O Si Si Si O Si Si O O O Si O Si Si O O Si Si Si O O O O O Si O O O O O O O O Si O O O Si O O O O O O O O Si O O O Si Si O Si Si Si O Si O Si O O O O O Hf O O O Hf O Hf O O O O O O O Hf O O O Hf Hf O O O O Hf O O O O O O Hf Hf O Hf O Hf O O Hf O O Hf Hf O O Hf O Hf O Hf O Hf O Hf O O Hf O Hf O O Hf O O O O O O O Hf Hf O O O Ti O O O O Ti Dy Ti O O Ti Ti O O Ti O O O O Dy", "tags": "10101100000011110010110100110001001100111010000101011100101101001011011021122222121211221221222121211111111222211122211221121112221212122121121111111111111111111111111", "positions_angstrom": [[9.608, 8.668, 12.275], [6.463, 9.793, 5.314], [8.552, 6.294, 12.218], [7.145, 3.904, 5.695], [6.114, 5.481, 12.862], [9.213, 0.739, 8.988], [5.062, 9.721, 6.152], [4.737, 3.018, 6.238], [2.286, 0.317, 6.232], [1.471, 7.931, 7.501], [6.609, 5.971, 8.587], [3.157, 4.156, 7.968], [2.32, 6.434, 11.434], [9.889, 7.11, 12.679], [1.275, 8.364, 9.054], [3.431, 5.962, 12.512], [5.326, 6.929, 8.213], [5.747, 4.28, 6.43], [2.858, 7.841, 10.847], [3.699, 2.698, 7.428], [10.09, 9.992, 11.481], [4.749, 1.342, 11.061], [3.79, 0.089, 5.596], [4.578, 4.911, 12.942], [8.681, 3.822, 6.263], [6.807, 9.943, 8.582], [9.551, 9.972, 9.918], [3.035, 10.42, 9.66], [4.597, 8.189, 6.042], [6.177, 4.528, 7.981], [0.676, 4.201, 8.607], [3.638, 1.433, 9.887], [8.748, 3.639, 7.883], [8.982, 10.395, 5.375], [0.795, 6.584, 12.01], [6.8, 5.896, 10.196], [1.889, 9.407, 6.944], [8.011, 6.479, 7.867], [9.793, 2.078, 9.737], [7.61, 0.854, 8.833], [2.17, 4.062, 9.278], [4.516, 2.015, 8.647], [4.665, 3.71, 11.846], [9.978, 0.842, 7.591], [9.97, 1.032, 5.975], [5.452, 10.163, 7.691], [8.366, 7.775, 5.552], [2.445, 2.598, 10.012], [2.732, 6.909, 7.249], [6.716, 10.186, 12.784], [0.962, 0.732, 5.368], [1.212, 9.858, 11.332], [4.355, 9.462, 12.077], [2.142, 9.148, 10.201], [9.45, 2.54, 5.616], [2.49, 1.681, 7.105], [6.396, 7.792, 11.951], [7.912, 9.303, 5.893], [5.929, 9.297, 11.674], [6.349, 9.458, 10.061], [9.066, 6.73, 6.607], [6.993, 6.336, 11.766], [4.341, 6.862, 6.903], [4.889, 5.607, 5.998], [5.592, 2.38, 11.976], [9.337, 5.275, 5.925], [9.748, 3.655, 9.14], [4.617, 9.719, 14.838], [0.046, 7.358, 6.937], [2.34, 5.295, 10.276], [9.244, 4.232, 10.537], [7.828, 9.237, 7.527], [9.706, 9.446, 22.146], [4.278, 5.9, 19.986], [7.154, 2.557, 11.592], [0.319, 0.696, 21.866], [7.038, 7.695, 23.237], [5.886, 2.445, 23.676], [4.447, 2.444, 22.156], [3.078, 9.437, 23.618], [1.744, 6.082, 19.901], [0.634, 5.946, 23.682], [9.353, 4.45, 17.968], [5.887, 5.949, 23.676], [5.551, 1.96, 13.555], [9.236, 0.66, 17.918], [7.038, 4.196, 23.242], [3.077, 5.94, 23.63], [4.36, 9.404, 20.001], [0.32, 4.194, 21.869], [9.703, 2.446, 22.149], [2.979, 7.725, 19.419], [3.041, 0.694, 21.671], [5.567, 4.194, 21.86], [3.078, 2.436, 23.635], [1.998, 8.739, 14.042], [9.705, 5.946, 22.145], [4.685, 7.667, 18.064], [0.634, 2.443, 23.686], [9.056, 2.457, 19.889], [7.058, 9.19, 19.205], [2.976, 1.149, 13.79], [1.828, 7.32, 17.674], [5.427, 9.589, 18.113], [2.992, 4.382, 19.606], [10.482, 9.079, 16.046], [8.906, 10.081, 16.337], [5.568, 7.692, 21.851], [4.449, 5.942, 22.156], [3.044, 7.682, 21.67], [8.325, 2.449, 23.614], [8.381, 7.706, 19.529], [6.99, 6.174, 19.456], [4.111, 4.578, 17.726], [1.786, 7.691, 23.255], [1.785, 4.191, 23.262], [8.294, 4.196, 21.657], [6.87, 9.672, 16.441], [2.59, 4.849, 16.271], [8.294, 0.7, 21.657], [7.035, 0.696, 23.239], [9.52, 5.948, 20.055], [0.39, 6.013, 18.357], [8.325, 9.446, 23.607], [5.116, 2.38, 18.024], [9.415, 9.432, 20.069], [8.177, 0.514, 19.592], [3.042, 4.183, 21.678], [0.635, 9.443, 23.683], [4.451, 9.442, 22.148], [0.009, 2.018, 15.857], [1.787, 0.692, 23.257], [9.995, 6.931, 14.3], [0.322, 7.696, 21.861], [8.111, 4.342, 19.526], [5.887, 9.446, 23.669], [8.326, 5.949, 23.609], [1.867, 9.426, 19.502], [8.296, 7.693, 21.654], [6.437, 1.06, 18.688], [2.673, 2.866, 15.992], [5.565, 0.696, 21.854], [6.259, 0.319, 14.626], [1.198, 7.574, 15.461], [9.622, 3.31, 13.12], [9.582, 0.885, 12.098], [1.568, 4.261, 18.144], [5.639, 5.892, 18.137], [5.257, 1.8, 16.028], [2.876, 6.469, 15.3], [6.636, 6.065, 16.752], [0.56, 5.592, 16.238], [3.896, 2.356, 14.784], [0.118, 2.482, 17.957], [2.777, 0.444, 19.624], [8.287, 0.774, 14.858], [6.46, 3.844, 18.533], [9.246, 2.432, 14.721], [8.983, 2.657, 11.613], [1.612, 1.757, 19.328], [4.157, 2.639, 19.87], [3.333, 9.831, 13.582], [9.272, 7.259, 17.792], [8.274, 3.664, 15.475], [4.118, 4.235, 14.37], [3.951, 0.548, 18.066], [8.718, 5.663, 15.979]]}, "structure_after_r2SCAN": {"cell_angstrom": [10.5, 10.5, 29.0], "elements": "O O O O O Si Si O Si Si Si O Si Si O O O Si O Si Si O O Si Si Si O O O O O Si O O O O O O O O Si O O O Si O O O O O O O O Si O O O Si Si O Si Si Si O Si O Si O O O O O Hf O O O Hf O Hf O O O O O O O Hf O O O Hf Hf O O O O Hf O O O O O O Hf Hf O Hf O Hf O O Hf O O Hf Hf O O Hf O Hf O Hf O Hf O Hf O O Hf O Hf O O Hf O O O O O O O Hf Hf O O O Ti O O O O Ti Dy Ti O O Ti Ti O O Ti O O O O Dy", "tags": "10101100000011110010110100110001001100111010000101011100101101001011011021122222121211221221222121211111111222211122211221121112221212122121121111111111111111111111111", "positions_angstrom": [[9.62, 8.706, 12.253], [6.463, 9.793, 5.314], [8.631, 6.305, 12.28], [7.145, 3.904, 5.695], [6.137, 5.529, 12.826], [9.197, 0.746, 8.972], [5.062, 9.721, 6.152], [4.737, 3.018, 6.238], [2.286, 0.317, 6.232], [1.471, 7.931, 7.501], [6.609, 5.971, 8.587], [3.157, 4.156, 7.968], [2.352, 6.48, 11.389], [9.97, 7.168, 12.677], [1.29, 8.356, 9.057], [3.418, 5.992, 12.51], [5.326, 6.929, 8.213], [5.747, 4.28, 6.43], [2.922, 7.89, 10.837], [3.699, 2.698, 7.428], [10.091, 10.009, 11.424], [4.719, 1.386, 11.068], [3.79, 0.089, 5.596], [4.607, 4.978, 12.894], [8.681, 3.822, 6.263], [6.807, 9.943, 8.582], [9.53, 9.961, 9.875], [3.048, 10.435, 9.645], [4.597, 8.189, 6.042], [6.177, 4.528, 7.981], [0.676, 4.201, 8.607], [3.626, 1.45, 9.881], [8.748, 3.639, 7.883], [8.982, 10.395, 5.375], [0.827, 6.644, 11.928], [6.837, 5.949, 10.2], [1.889, 9.407, 6.944], [8.011, 6.479, 7.867], [9.793, 2.091, 9.71], [7.598, 0.871, 8.815], [2.174, 4.08, 9.272], [4.516, 2.015, 8.647], [4.654, 3.774, 11.81], [9.978, 0.842, 7.591], [9.97, 1.032, 5.975], [5.452, 10.163, 7.691], [8.366, 7.775, 5.552], [2.436, 2.616, 10.01], [2.732, 6.909, 7.249], [6.874, 10.285, 12.737], [0.962, 0.732, 5.368], [1.205, 9.882, 11.281], [4.511, 9.496, 12.097], [2.158, 9.166, 10.185], [9.45, 2.54, 5.616], [2.49, 1.681, 7.105], [6.562, 7.851, 12.002], [7.912, 9.303, 5.893], [6.076, 9.338, 11.688], [6.4, 9.455, 10.062], [9.066, 6.73, 6.607], [7.08, 6.371, 11.773], [4.341, 6.862, 6.903], [4.889, 5.607, 5.998], [5.582, 2.443, 11.933], [9.337, 5.275, 5.925], [9.749, 3.667, 9.12], [4.864, 9.898, 14.921], [0.046, 7.358, 6.937], [2.371, 5.333, 10.24], [9.199, 4.253, 10.485], [7.828, 9.237, 7.527], [10.307, 9.675, 22.018], [4.876, 6.103, 19.853], [7.139, 2.614, 11.535], [0.92, 0.925, 21.739], [7.639, 7.924, 23.109], [6.487, 2.675, 23.548], [5.048, 2.673, 22.029], [3.679, 9.666, 23.491], [2.354, 6.313, 19.794], [1.235, 6.175, 23.554], [9.96, 4.619, 17.842], [6.488, 6.178, 23.548], [5.563, 2.035, 13.505], [9.882, 0.863, 17.832], [7.64, 4.425, 23.114], [3.678, 6.17, 23.502], [4.946, 9.643, 19.894], [0.921, 4.423, 21.742], [10.305, 2.675, 22.021], [3.531, 7.992, 19.31], [3.642, 0.923, 21.543], [6.168, 4.423, 21.732], [3.679, 2.665, 23.507], [2.263, 8.808, 13.945], [10.306, 6.175, 22.017], [5.206, 7.913, 17.979], [1.236, 2.672, 23.558], [9.668, 2.682, 19.777], [7.649, 9.412, 19.048], [3.057, 1.199, 13.88], [2.227, 7.676, 17.623], [6.007, 9.818, 17.987], [3.572, 4.598, 19.483], [10.792, 9.328, 15.828], [9.484, 10.663, 16.051], [6.169, 7.921, 21.723], [5.05, 6.171, 22.028], [3.645, 7.911, 21.543], [8.926, 2.679, 23.486], [8.953, 7.942, 19.404], [7.586, 6.392, 19.326], [4.657, 4.749, 17.581], [2.388, 7.92, 23.128], [2.386, 4.42, 23.134], [8.895, 4.425, 21.529], [7.381, 10.092, 16.308], [3.113, 5.061, 16.129], [8.895, 0.929, 21.529], [7.636, 0.926, 23.112], [10.11, 6.157, 19.936], [0.954, 6.212, 18.295], [8.927, 9.676, 23.479], [5.71, 2.616, 17.946], [10.004, 9.638, 19.949], [8.797, 0.739, 19.454], [3.643, 4.413, 21.55], [1.237, 9.673, 23.555], [5.052, 9.671, 22.02], [0.165, 1.896, 15.645], [2.388, 0.921, 23.13], [10.237, 7.061, 14.28], [0.923, 7.926, 21.734], [8.728, 4.533, 19.397], [6.488, 9.675, 23.542], [8.927, 6.179, 23.481], [2.447, 9.7, 19.436], [8.898, 7.923, 21.526], [7.045, 1.305, 18.567], [2.755, 2.973, 16.038], [6.166, 0.925, 21.727], [6.504, 0.506, 14.57], [1.569, 7.77, 15.49], [9.775, 3.447, 12.922], [9.595, 0.92, 12.01], [2.139, 4.525, 18.045], [6.187, 6.106, 18.072], [5.531, 2.051, 15.958], [3.36, 6.778, 15.347], [7.089, 6.393, 16.641], [1.089, 5.794, 16.126], [3.992, 2.379, 14.853], [0.811, 2.693, 17.659], [3.374, 0.705, 19.522], [8.416, 1.253, 14.593], [7.046, 4.1, 18.408], [9.454, 2.77, 14.577], [8.974, 2.668, 11.539], [2.233, 2.043, 19.159], [4.768, 2.866, 19.769], [3.594, 9.92, 13.632], [9.827, 7.409, 17.683], [8.644, 4.01, 15.458], [4.173, 4.312, 14.358], [4.535, 0.771, 17.99], [9.163, 6.0, 15.974]]}, "notes_on_the_results": {"known_limit": "Where our DFT code holds a lanthanide's 4f shell in the core, it uses pslibrary's PAW files with an added f projector. That projector was set by agreement with VASP, so a repeat in VASP isn't wholly independent. "}, "run_times": ["melt and quench of 2 cells with the learned potential PET-MAD, 64 runs (167 atoms): 2,048 to 5,146 s each on 4 vCPUs (AMD EPYC, Intel Xeon).", "r²SCAN relaxation in our DFT code, 127 runs (167 atoms): 100 to 1,174 s each on 16 vCPUs (AMD EPYC, Intel Xeon).", "HSE06 single point in our DFT code, 4 runs (167 atoms): 507 to 1,115 s each on 16 vCPUs (AMD EPYC, Intel Xeon)."]}